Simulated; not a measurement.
{"formula": "Na2In2GeS6", "space_group": "Cc", "property": "relaxed structure and ground state", "method": {"name": "SCAN", "program": "VASP 6.6.1", "in_general": "The crystal is relaxed with density functional theory in VASP, a plane-wave PAW code, using SCAN, a meta-GGA functional, with spin. DFT starts from a learned potential's guess (PET-MAD or PET-OMat) where that lies near the starting structure, and from the starting structure too where the guess goes far. A few collinear magnetic orders are tried wherever a moment survives, and the relaxation keeps the starting symmetry unless such an order lowers it. All this is at 0 K, for perfectly ordered crystals, without zero-point energy, spin–orbit coupling, a Hubbard U or long-range dispersion forces. VASP gives the energies, forces and stresses, and our own optimiser moves the atoms and the cell, with the stress corrected for the finite cutoff."}, "structure": {"cell": {"a": 12.133, "b": 7.866, "c": 12.367, "beta": 108.86}, "sites": [["Na", "4a", 0, 0.0741, 0], ["Na", "4a", 0.222, 0.2916, 0.6747], ["In", "4a", 0.0442, 0.4172, 0.316], ["In", "4a", 0.3603, 0.0595, 0.011], ["Ge", "4a", 0.2974, 0.2223, 0.2557], ["S", "4a", 0.0238, 0.2776, 0.4855], ["S", "4a", 0.2203, -0.0017, 0.8158], ["S", "4a", 0.2216, 0.2426, 0.0683], ["S", "4a", 0.2549, 0.4552, 0.3377], ["S", "4a", 0.4215, 0.1972, 0.6304], ["S", "4a", 0.4898, 0.2252, 0.3066]], "relaxed_in": "SCAN", "starting_structure": "a measured one from the Crystallography Open Database", "before_relaxation": {"space_group": "Cc", "cell": {"a": 12.165, "b": 7.821, "c": 12.236, "beta": 108.66}, "sites": [["Na", "4a", 0, 0.0716, 0], ["Na", "4a", 0.2191, 0.316, 0.6571], ["In", "4a", 0.0347, 0.4207, 0.3075], ["In", "4a", 0.3517, 0.0651, 0.0025], ["Ge", "4a", 0.2895, 0.2224, 0.2519], ["S", "4a", 0.0154, 0.2778, 0.4767], ["S", "4a", 0.2127, 0.0024, 0.807], ["S", "4a", 0.2176, 0.2513, 0.0634], ["S", "4a", 0.2451, 0.4546, 0.3344], ["S", "4a", 0.4148, 0.1922, 0.6213], ["S", "4a", 0.4804, 0.2276, 0.3013]]}}, "values": {"volume_Å3_per_atom": 25.38, "density_g_per_cm3": 3.21, "formation_energy_eV_per_atom": -0.91, "band_gap_eV": 2.72, "least_direct_gap_eV": 2.72, "magnetic_order": "none"}, "measured": ["Measured at an unlisted temperature: a = 12.165 Å, b = 7.821 Å, c = 12.236 Å and β = 108.66° (Yohannan and Vidyasagar, Journal of Solid State Chemistry, 2016; COD 1561503). The relaxed volume is 1.3% larger. In the measured cell, the relaxed fractional coordinates put every atom within 0.25 Å of its measured place."], "notes_on_the_results": {"notes": ["Relaxed Na₂In₂GeS₆: space group Cc, 22 atoms in the primitive cell, 25.38 Å³ per atom, 3.21 g/cm³", "Neighbours: Na1 has 5 S at 2.78 to 3.01 Å [distorted NaS₅ trigonal bipyramid]. Na2 has 4 S at 2.75 to 2.90 Å [NaS₄, with angles of 95 to 122°]. In1 and In2 have 4 S at 2.45 to 2.51 Å [InS₄ tetrahedron, angles 94 to 116°]. Ge has 4 S (1 at 2.20, 2 at 2.21 and 1 at 2.23 Å) [GeS₄ tetrahedron, angles 104 to 116°]. S1 and S5 have 2 In at 2.45 to 2.47 Å (101 to 103° apart) and 2 Na at 2.75 to 2.79 Å. S2, S3 and S6 have 1 Ge at 2.20 to 2.21 Å, 1 In at 2.49 to 2.51 Å (Ge–S–In 100 to 104°) and 1 Na at 2.84 to 2.90 Å. S4 has 1 Ge at 2.23 Å, 1 In at 2.50 Å and 2 Na at 2.77 and 3.01 Å. The shortest In–Ge distance is 3.59 Å, Na–Ge 3.60 Å, In–In 3.78 Å and Na–In 3.92 Å.", "DFT ends in this structure both from the starting structure and from a learned potential's guess.", "Formation energy: −0.910 eV per atom, from bcc Na (space group Im-3m), tetragonal In (space group I4/mmm), Ge (space group Fd-3m) and orthorhombic S₈ (space group Fddd).", "Magnetism: no moments survive from a start with parallel spins.", "Band gap (SCAN): 2.72 eV, direct, at Γ."]}, "run_times": {"this_calculation": ["The learned potential PET-MAD, first guess at the structure, which DFT may not use (22 atoms): 15 s on 4 vCPUs (AMD EPYC).", "VASP, SCAN single point, 3 runs (22 atoms): from 6.2 min (15 k-points, spin-polarised, light settings) to 11 min (48 k-points) on 16 vCPUs, summing to 25 min.", "The learned potential PET-OMat, finite-difference Hessian to precondition DFT's relaxation, 2 runs (22 atoms): 9 to 10 s each on 4 vCPUs (AMD EPYC).", "VASP, SCAN relaxation, 2 runs (22 atoms): 16 min (15 k-points, 3 steps) and 21 min (9 k-points, 5 steps) on 16 vCPUs.", "VASP, SCAN single point with band energies (22 atoms, 24 k-points, bands at 55 k-points): 30 min on 16 vCPUs (Intel Xeon).", "Together these used 25 vCPU-hours."]}}